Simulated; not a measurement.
{"subject": "Diffusion of one Rh adatom on Mo(211)", "series": ["Adatoms on Mo(211), in which the adatom changes", "Rh adatoms on metals' bcc (211) faces, in which the substrate's metal changes"], "substrate": "The cell has Mo₈₄ and one adatom, in 10.89 × 13.34 Å at 90°, and is 23.2 Å high. It was cut from the bcc crystal (a = 3.143 Å in r²SCAN+rVV10), with close-packed rows along x, and its lowest 36 atoms are held. The clean slab was relaxed in each semilocal method, also from one random shake, which found nothing lower by over 0.02 eV. No other reconstruction was tried, whatever the real face does.", "method": {"r²SCAN+rVV10": "Plane-wave PAW in the DFT code, with a cutoff of 450 eV (the middle of a smooth one), 3 × 3 k-points centred on Γ, Gaussian smearing of 0.15 eV extrapolated to zero, and a dipole correction. Spin is collinear, with a free moment. Each site and saddle is converged to 0.03 eV/Å on DFT's own forces, and each saddle's DFT curvature along its path is negative or nearly zero, unless a doubt says otherwise. Forces had an SCF tolerance of 1e-6 eV an atom, which is looser than the default. Each energy had the default, and the program's search for lower electronic states. In a magnetic slab that search keeps the order of the slab's moments.", "PBEsol": "Converged in the same way at its own lattice constant (-0.4%), with a cutoff of 420 eV. Its points began at r²SCAN+rVV10's, and it had no search of its own for other sites or paths.", "RPBE": "Converged in the same way at its own lattice constant (+1.0%), with a cutoff of 420 eV. Its points began at r²SCAN+rVV10's, and it had no search of its own for other sites or paths.", "search": "The learned potential PET-MAD-S v1.6.0, corrected to this case's 32 r²SCAN+rVV10 points, proposed the structures. From 9 unlike places it found 1 site and traced 2 paths between sites, and 1 exchange with one surface atom, of which DFT followed the lowest if it came within about 0.6 eV of the hops. Every energy here is DFT's, but which sites a saddle joins, and the stability of each point in other directions, rest on that corrected potential.", "left_out": "The energies have no zero-point or thermal part, and no spin–orbit coupling. The cell is neutral, and the surface has no defects but those named."}, "known_errors": ["Against 87 measured barriers on flat faces, mostly of metals, r²SCAN+rVV10's median error is 26% (0.08 eV), more often too high than too low, which misses our mark of 20%. Between cases that share an adatom or a substrate and differ by over 0.1 eV, it has the right order in 169 of 186 pairs, with a mean error of 47% of the mean difference. The measurements have errors too, and those of different laboratories sometimes differ severalfold. On the 67 that all three have, the median errors are 25% in r²SCAN+rVV10, 26% in PBEsol and 19% in RPBE.", "Against 26 measured adsorption energies of metal atoms, nearly all on metals, r²SCAN+rVV10's median error is 26% (0.53 eV; always guessing the measured median gives 15%), and it binds too strongly in 21. That misses our mark of 10%.", "A harder search from other starts, begun on another potential, was made for 24 random cases of this sort. It changed none of 31 barriers by over 0.03 eV, and 2 more had a value in only one of the searches. Rearranged structures are only met by chance, and it met one over 0.1 eV below the usual search's lowest in 1 of those cases. In one its lowest site was 1.6 eV (20%) higher.", "In 15 random cases on flat metals, two more layers with a finer k-mesh and more vacuum changed barriers by a mean of 0.01 eV (2% of their mean size) and at most 0.03 eV, and adsorption energies by a mean of 0.04 eV (1% or less of their mean size) and at most 0.14 eV. In 1 case the larger cell gave no barrier. In one more the two cells' lowest sites were unlike structures, 2.8 eV apart.", "In 11 random cases on flat metals, a wider cell changed barriers by a mean of 0.01 eV (3% of their mean size) and at most 0.07 eV, and adsorption energies by a mean of 0.04 eV (1% of their mean size) and at most 0.11 eV. In one more the two cells' lowest sites were unlike structures, 1.1 eV apart."], "meanings": "An adsorption energy is from the clean slab and the free atom, and is negative where the atom binds. A barrier for hopping is the highest saddle on the lowest route that was found from the adatom's lowest site to a copy of it, less that site's energy. A structure counts as rearranged, and not as a site, if an atom of the slab has left its place, or if the adatom lies over 2 Å below where it would touch the slab from above (by covalent radii). In an exchange the adatom takes a surface atom's place, and that atom becomes the adatom. Its barrier also counts from the lowest site.", "doubts": ["Some of these results are doubtful; see the notes after them."], "energies_eV": {"barrier for hopping, in the easiest direction": {"r²SCAN+rVV10": 0.469, "PBEsol": 0.447, "RPBE": 0.388}, "barrier for hopping, in any other direction": {"r²SCAN+rVV10": 1.612, "PBEsol": 1.661, "RPBE": 1.353}, "barrier for exchange with a surface atom": {"r²SCAN+rVV10": 1.529, "PBEsol": 1.471, "RPBE": 1.408}, "adsorption energy": {"r²SCAN+rVV10": -6.163, "PBEsol": -7.036, "RPBE": -5.562}, "energy after an exchange, from the adatom's lowest site": {"r²SCAN+rVV10": 0.994}}, "agreement_between_methods": ["The barrier for hopping spans 0.081 eV among these 3 methods, or 19% of their mean size.", "The adsorption energy spans 1.474 eV among these 3 methods, or 24% of their mean size.", "Of the easiest hop and exchange, the easiest hop is lower in r²SCAN+rVV10, PBEsol and RPBE.", "They agree on the sign of each energy that more than one of them gives."], "rates_per_second": {"about": "At 25, 100, 250 and 400 °C, for crossing one copy of that saddle from the site that its barrier counts from, by transition-state theory with no tunnelling or recrossing. Every method takes r²SCAN+rVV10's prefactors, which treat the adatom alone, on a held slab, as a quantum harmonic oscillator. The prefactors haven't been checked against measurements, and an error of 0.1 eV in a barrier changes a rate 49-fold at 25 °C and 5.6-fold at 400 °C.", "hopping, in the easiest direction": {"prefactor": "2.0e12, 2.0e12, 2.0e12, 2.0e12 (from vibrations of 2.1, 2.4 and 4.9 THz at the site, and 2.5 and 5.2 THz across the saddle)", "r²SCAN+rVV10": "2.3e4, 9.2e5, 6.0e7, 6.1e8", "PBEsol": "5.5e4, 1.8e6, 9.8e7, 8.9e8", "RPBE": "5.5e5, 1.1e7, 3.6e8, 2.5e9", "fastest_over_slowest": "23, 12, 6, 4"}, "hopping, in any other direction": {"prefactor": "1.4e12, 1.4e12, 1.4e12, 1.4e12 (from vibrations of 2.1, 2.4 and 4.9 THz at the site, and 2.9 and 6.1 THz across the saddle)", "r²SCAN+rVV10": "7.8e-16, 2.4e-10, 4.1e-4, 1.2e0", "PBEsol": "1.2e-16, 5.1e-11, 1.4e-4, 5.1e-1", "RPBE": "1.9e-11, 7.4e-7, 1.3e-1, 1.0e2", "fastest_over_slowest": "1.6e5, 1.4e4, 9.3e2, 2.0e2"}, "exchange with a surface atom": {"prefactor": "2.0e12, 2.0e12, 2.0e12, 2.0e12 (assumed to be that for hopping in the easiest direction, so these rates may be tenfold off or more)", "r²SCAN+rVV10": "2.8e-14, 4.4e-9, 3.7e-3, 7.1e0", "PBEsol": "2.7e-13, 2.7e-8, 1.3e-2, 1.9e1", "RPBE": "3.1e-12, 1.9e-7, 5.4e-2, 5.7e1", "fastest_over_slowest": "1.1e2, 43, 15, 8.1"}}, "routes_in_r²SCAN+rVV10": {"barrier for hopping, in the easiest direction": "The route runs along the close-packed rows. On the corrected potential the route has 1 move, of 2.7 Å, and advances by (-2.7, 0.0) Å.", "barrier for hopping, in any other direction": "The route runs across the close-packed rows. On the corrected potential the route has 1 move, of 4.5 Å, and advances by (0.0, 4.5) Å.", "barrier for exchange with a surface atom": "On the corrected potential the Mo atom that is pushed out ends 4.5 Å from where the adatom was, across the close-packed rows."}, "sites_and_saddles_in_r²SCAN+rVV10": {"lowest site": {"nearest_neighbours_A": "1 Mo at 2.48, 2 Mo at 2.63, 1 Mo at 2.81", "height_over_the_clean_slab's_outermost_atom_A": 1.13, "most_displaced_atom_of_the_slab": "Mo, by 0.07 Å", "adatom's_Bader_charge_e": -0.76, "adatom's_Hirshfeld_moment_muB": 0.02, "cell's_moment_muB": 0.27, "change_in_the_work_function_eV": 0.02, "atoms_around_the_adatom_A": "Rh 0.00 0.00 0.00; Mo 1.03 0.00 -2.26; Mo -0.83 -2.23 -1.10; Mo -0.83 2.24 -1.10; Mo -1.75 0.00 -2.19; Mo 1.91 -2.18 -1.11; Mo 1.91 2.18 -1.11; Mo 0.02 -2.22 -3.49; Mo 0.02 2.22 -3.49"}, "saddle of the hop in the easiest direction": {"energy_over_the_lowest_site_eV": 0.469, "nearest_neighbours_A": "1 Mo at 2.50, 2 Mo at 2.57", "height_over_the_clean_slab's_outermost_atom_A": 1.26, "most_displaced_atom_of_the_slab": "Mo, by 0.11 Å", "adatom's_Bader_charge_e": -0.66, "adatom's_Hirshfeld_moment_muB": -0.02, "change_in_the_work_function_eV": 0.04, "adatom's_rough_share_of_the_motion_along_the_path": 0.94, "atoms_around_the_adatom_A": "Rh 0.00 0.00 0.00; Mo -0.44 0.00 -2.46; Mo 0.54 -2.18 -1.25; Mo 0.54 2.18 -1.25; Mo 2.32 0.00 -2.33; Mo -2.15 -2.18 -1.24; Mo -2.15 2.18 -1.24; Mo -3.13 0.00 -2.35; Mo 3.23 -2.22 -1.24; Mo 3.23 2.23 -1.24"}, "saddle of the hop in another direction": {"energy_over_the_lowest_site_eV": 1.612, "nearest_neighbours_A": "1 Mo at 2.36, 1 Mo at 2.37", "height_over_the_clean_slab's_outermost_atom_A": 1.91, "most_displaced_atom_of_the_slab": "Mo, by 0.10 Å", "adatom's_Bader_charge_e": -0.56, "adatom's_Hirshfeld_moment_muB": 0.03, "cell's_moment_muB": 0.43, "change_in_the_work_function_eV": -0.03, "adatom's_rough_share_of_the_motion_along_the_path": 0.97, "atoms_around_the_adatom_A": "Rh 0.00 0.00 0.00; Mo 1.41 0.00 -1.89; Mo -1.47 0.00 -1.86; Mo 0.36 2.21 -2.99; Mo 0.36 -2.21 -2.99; Mo -0.57 0.00 -4.27"}, "saddle of the exchange": {"energy_over_the_lowest_site_eV": 1.529, "nearest_neighbours_A": "1 Mo at 2.50, 1 Mo at 2.51, 1 Mo at 2.60, 1 Mo at 2.69, 1 Mo at 2.95", "height_over_the_clean_slab's_outermost_atom_A": 0.52, "most_displaced_atom_of_the_slab": "Mo, by 1.81 Å, with its neighbours 1 Mo at 2.40, 1 Mo at 2.44, 1 Rh at 2.51 Å", "adatom's_Bader_charge_e": -0.81, "adatom's_Hirshfeld_moment_muB": 0.04, "cell's_moment_muB": 0.71, "change_in_the_work_function_eV": 0.02, "adatom's_rough_share_of_the_motion_along_the_path": 0.49, "atoms_around_the_adatom_A": "Rh 0.00 0.00 0.00; Mo -1.33 1.37 -1.62; Mo 0.04 -2.50 0.21; Mo 1.53 1.36 -1.62; Mo 2.48 -0.89 -0.53; Mo 0.48 -0.88 -2.77; Mo -2.83 -0.87 -0.59; Mo -0.30 3.53 -0.51; Mo -2.19 -0.88 -2.92; Mo -1.34 -3.13 -1.65; Mo 1.53 -3.10 -1.63"}, "end of the exchange": {"energy_over_the_lowest_site_eV": 0.994, "nearest_neighbours_A": "1 Mo at 2.52, 1 Mo at 2.61, 1 Mo at 2.66, 1 Mo at 2.75, 1 Mo at 2.76, 1 Mo at 2.82, 1 Mo at 2.89, 1 Mo at 2.99", "height_over_the_clean_slab's_outermost_atom_A": -0.06, "most_displaced_atom_of_the_slab": "Mo, by 2.55 Å, with its neighbours 1 Mo at 2.46, 1 Mo at 2.47, 1 Mo at 2.54, 1 Rh at 2.66 Å", "place": "in the place of the atom that it pushed out", "adatom's_Bader_charge_e": -0.97, "adatom's_Hirshfeld_moment_muB": 0.03, "cell's_moment_muB": 0.42, "change_in_the_work_function_eV": -0.03, "atoms_around_the_adatom_A": "Rh 0.00 0.00 0.00; Mo 0.79 -0.10 -2.39; Mo -1.03 2.19 -0.99; Mo 0.42 -2.39 1.09; Mo -1.08 -2.34 -0.96; Mo 2.75 -0.13 0.08; Mo -2.82 -0.09 0.07; Mo 1.71 2.08 -1.03; Mo -1.94 -0.08 -2.27; Mo 1.71 -2.32 -1.01; Mo -0.12 2.12 -3.59; Mo 3.50 -0.12 -2.30"}}, "clean_surface": {"work_function_eV": {"r²SCAN+rVV10": 4.17, "PBEsol": 4.17, "RPBE": 3.91}, "top_layer's_d_band_centre_from_the_Fermi_level_eV": {"r²SCAN+rVV10": {"Mo": -0.21}}, "largest_Hirshfeld_moment_of_an_atom_muB": {"r²SCAN+rVV10": 0.22, "PBEsol": 0.0, "RPBE": 0.0}}, "free_atom": {"moment_muB": {"r²SCAN+rVV10": 3.0, "PBEsol": 3.0, "RPBE": 3.0}}, "notes_on_the_results": {"doubts": ["For the lowest site, saddle of the exchange and end of the exchange, the program warned in r²SCAN+rVV10 that it couldn't confirm the electronic state as the lowest.", "The clean slab is magnetic in r²SCAN+rVV10 (up to 0.22 μB on an atom), but not in PBEsol and RPBE. That magnetism may be an error of the functional, which its values then carry."]}, "run_times": ["r²SCAN+rVV10 relaxation of a bulk metal in the DFT code (1 atoms): 9 s on 8 vCPUs (AMD EPYC).", "r²SCAN+rVV10 relaxation of a clean slab (84 atoms): 2,131 s on 16 vCPUs (AMD EPYC).", "search for sites and paths on the learned potential PET-MAD-S v1.6.0 (85 atoms): 249 s on 8 vCPUs (AMD EPYC).", "r²SCAN+rVV10 single points that steer the search in the DFT code, 6 runs (85 atoms): 982 to 7,191 s each on 16 vCPUs (AMD EPYC, AMD EPYC 9755, Intel Xeon, Intel Xeon 6975P-C).", "search for sites and paths on the learned potential PET-MAD-S v1.6.0, corrected to the DFT points so far, 5 runs (85 atoms): 130 to 356 s each on 8 vCPUs (AMD EPYC, Intel Xeon).", "r²SCAN+rVV10 points that settle a minimum, and its search for lower states, in the DFT code, 2 runs (85 atoms): 4,373 to 6,191 s each on 16 vCPUs (Intel Xeon, Intel Xeon 6975P-C).", "r²SCAN+rVV10 points that settle a saddle, and its search for lower states, in the DFT code, 4 runs (85 atoms): 144 to 192 s each on one H100.", "r²SCAN+rVV10 single point of a clean slab, with the search for lower states, in the DFT code (84 atoms): 2,612 s on 16 vCPUs (AMD EPYC).", "r²SCAN+rVV10 states of a free atom in the DFT code (1 atoms): 35 s on 8 vCPUs (AMD EPYC).", "r²SCAN+rVV10 single points for the adatom's vibrations in the DFT code (85 atoms): 1,658 s on 16 vCPUs (AMD EPYC).", "r²SCAN+rVV10 single points for the adatom's vibrations in the DFT code, 2 runs (85 atoms): 61 to 84 s each on one H100.", "PBEsol relaxation of a bulk metal in the DFT code (1 atoms): 7 s on 8 vCPUs (AMD EPYC).", "PBEsol relaxation of a clean slab, 2 runs (84 atoms): 53 to 301 s each on 16 vCPUs (AMD EPYC).", "PBEsol single point of a clean slab, with the search for lower states, in the DFT code (84 atoms): 290 s on 16 vCPUs (AMD EPYC).", "PBEsol states of a free atom in the DFT code (1 atoms): 15 s on 8 vCPUs (AMD EPYC).", "PBEsol points that settle a minimum, and its search for lower states, in the DFT code (85 atoms): 725 s on 16 vCPUs (Intel Xeon).", "PBEsol points that settle a saddle, and its search for lower states, in the DFT code, 4 runs (85 atoms): 41 to 112 s each on one H100.", "RPBE relaxation of a bulk metal in the DFT code (1 atoms): 7 s on 8 vCPUs (AMD EPYC).", "RPBE relaxation of a clean slab, 2 runs (84 atoms): 43 to 375 s each on 16 vCPUs (AMD EPYC).", "RPBE single point of a clean slab, with the search for lower states, in the DFT code (84 atoms): 322 s on 16 vCPUs (AMD EPYC).", "RPBE states of a free atom in the DFT code (1 atoms): 13 s on 8 vCPUs (AMD EPYC).", "RPBE points that settle a minimum, and its search for lower states, in the DFT code (85 atoms): 1,247 s on 16 vCPUs (Intel Xeon).", "RPBE points that settle a saddle, and its search for lower states, in the DFT code, 4 runs (85 atoms): 56 to 108 s each on one H100."]}